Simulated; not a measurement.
{"formula": "KGdThTe6", "space_group": "Amm2", "property": "band gap", "method": {"name": "HSE06, without phonons or spin–orbit coupling", "program": "dft", "known_error": "In our tests on 27 semiconductors to which it gave under 1 eV, HSE06 missed the measured gap by 0.2 eV on average."}, "notes": ["The least direct gap is taken within one spin.", "Spin–orbit coupling, which is left out, may narrow or close this gap.", "In our tests on 257 tellurides, it took 0.2 eV off the gap in the median, and up to 0.6.", "HSE06's band edges were sought on its k-mesh, at points where the ground state's bands lie at or near their edges, and where its own levels pointed to a narrower gap. So a place that symmetry doesn't fix is usually taken from those bands, and is only rough.", "HSE06 with spin–orbit coupling isn't set up here for magnets.", "Coordinates of k are in the reciprocal axes of the conventional cell.", "The remaining notes are on the crystal's structure and ground state.", "r²SCAN+rVV10 can choose the wrong magnetic order, or give one to a crystal that really has none."], "caution": "The crystal's structure or ground state is in some doubt; see the notes after the results.", "values": {"band_gap_eV": 0.39, "gap_type": "indirect", "valence_top_at": "near k = (0, 0.04, 1)", "conduction_bottom_at": "near k = (0.5, 0.21, 1)", "least_direct_gap_eV": 0.64, "least_direct_gap_at": "zone-boundary point k = (0.5, 0, 1)", "band_gap_with_spin_orbit_eV": null}, "structure": {"cell": {"a": 6.201, "b": 4.425, "c": 23.496}, "sites": [["K", "2a", 0, 0, 0], ["Gd", "2a", 0, 0, 0.1841], ["Th", "2b", 0.5, 0, 0.8192], ["Te", "2a", 0, 0, 0.7799], ["Te", "2b", 0.5, 0, 0.2257], ["Te", "4c", 0.2247, 0, 0.6048], ["Te", "4c", 0.2758, 0, 0.4015]], "relaxed_in": "r²SCAN+rVV10", "starting_structure": "a calculated one, made by putting other elements into a structure from the Materials Project or the Crystallography Open Database and relaxing it with the learned potential PET-OMat"}, "ground_state": {"method": "r²SCAN+rVV10", "program": "dft", "energy_above_hull_meV_per_atom": 37, "band_gap_eV": 0.09, "band_gap_with_spin_orbit_eV": 0.0, "magnetic_order": "ferromagnetic", "kind_of_order_is_decided_in_this_method": false}, "notes_on_the_results": {"notes": ["Both edges belong to the majority spin.", "The remaining notes are on the crystal's structure and ground state.", "The magnetic order is undecided, since the lowest states are too close to rank with confidence."]}, "run_times": {"this_property": ["HSE06 single point with band energies, 2 runs (9 atoms, 36 k-points, spin-polarised): 75 s (bands at 8 k-points) and 2.7 min (bands at 4 k-points) on 16 vCPUs (Intel Xeon).", "PBEsol+U single point (9 atoms, 15 k-points, spin-polarised): 7 s on 4 vCPUs (AMD EPYC).", "HSE06 single point (9 atoms, 36 k-points, spin-polarised): 72 s on 16 vCPUs (Intel Xeon).", "Together these used 83 vCPU-minutes."]}}